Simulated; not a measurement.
{"formula": "Y5AgS8", "space_group": "I-4", "property": "orbital make-up of the electronic states", "method": {"name": "r²SCAN, with Löwdin's projections of the states", "program": "our DFT code", "known_error": "In our tests on 61 crystals, our DFT code and VASP agreed within 0.05 eV on a centre and 1 point on a share nine times in ten, but another choice of orbitals often changes a share by 10 to 60% of itself, and typically moves a centre by 0.1 eV, or by 0.3 for an early metal's d and 0.7 for a metal's p."}, "notes": ["Our DFT code projects the states on free atoms' orbitals, made orthogonal by Löwdin's method, and our own script averages over energy, so counts and shares are approximate.", "A shell's centre is the mean energy of the middle 80% of its filled states, over all its element's atoms, and its marks are the means around their 10% and 90% points. Its count includes its share of the bonds, so a formally empty shell has one too.", "Energies are from the valence-band top, and states are counted down to −12 eV, or −17 for Y 4d and S 3p. A shell may have gaps between its marks, so its centre is a mean and needn't be a level. Weight in a distant band can pull a mark far out, and the centre too.", "The shares of the highest filled and the lowest empty state are means over any states that are degenerate with them. Those within 0.3 eV can differ, since a flatter band nearby can outweigh that state.", "The rest of the states lies in shells that aren't named, such as most elements' outer s, or in no orbital, as between the atoms. Most metals' empty p shells aren't projected on, so their neighbours' counts and shares take in part of that weight.", "The d shell of Y is wide enough to take in part of the neighbours' states, so its weight in the filled states can be too high.", "The remaining notes are on the crystal's structure and ground state.", "r²SCAN puts Cu's and Ag's filled d levels too high, so such a compound's gap is typically 0.6 to 1.1 eV too narrow, and can close."], "values": {"filled_shells": {"Ag 4d": {"electrons_per_atom": 9.9, "centre_eV": -2.87, "lower_mark_eV": -4.0, "upper_mark_eV": -1.2}, "Y 4d": {"electrons_per_atom": 1.8, "centre_eV": null, "lower_mark_eV": null, "upper_mark_eV": -1.3}, "S 3p": {"electrons_per_atom": 4.8, "centre_eV": -2.63, "lower_mark_eV": -4.4, "upper_mark_eV": -0.9}}, "shares_within_0.3_eV_of_the_valence_band_top_percent": {"S 3p": 65, "Ag 4d": 22, "Y 4d": 10, "the rest": 3}, "shares_within_0.3_eV_of_the_conduction_band_bottom_percent": {"Y 4d": 78, "S 3p": 11, "the rest": 10}, "shares_of_the_highest_filled_state_percent": {"S 3p": 65, "Ag 4d": 23, "Y 4d": 10, "the rest": 3}, "shares_of_the_lowest_empty_state_percent": {"Y 4d": 79, "S 3p": 13, "Ag 4d": 1, "the rest": 7}}, "structure": {"cell": {"a": 8.346, "c": 8.357}, "sites": [["Ag", "2a", 0, 0, 0], ["Y", "2c", 0, 0.5, 0.25], ["Y", "8g", 0.1378, 0.2531, 0.6317], ["S", "8g", 0.0675, 0.3185, 0.9465], ["S", "8g", 0.0715, 0.1884, 0.3199]], "relaxed_in": "r²SCAN", "starting_structure": "a calculated one from the Alexandria database"}, "ground_state": {"method": "r²SCAN", "program": "our DFT code", "energy_above_hull_meV_per_atom": 49, "magnetic_order": "none"}, "notes_on_the_results": {"notes": ["Part of Y 4d lies far down, among the s bands, which pull its lower mark down to −12.2 eV, and can pull its centre too, which comes out at −3.89 eV, so neither is given as a value."]}, "run_times": {"this_property": ["Our DFT code, r²SCAN single point with density of states (14 atoms, 5×5×5 k-mesh, 10×10×10 k-mesh for the density of states): 40 s on 16 vCPUs (AMD EPYC)."]}}